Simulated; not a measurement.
{"formula": "VSe4Br", "space_group": "C2/c", "property": "relaxed structure and formation energy", "method": {"name": "r²SCAN+rVV10", "program": "dft", "known_error": "On layered crystals in our tests, it missed measured formation enthalpies by 0.08 eV per atom and volumes by 1.9% on average. Its competing phases and elements may have used any of our builds. Put on one zero, their energies agreed within 0.13 meV per atom in nine of ten, but about one magnetic run in fifty ended in another state."}, "notes": ["The hull is built from a list of measured and predicted phases of these elements, in the same method. Most of those were relaxed by a learned potential and then loosely by DFT, which in a few left the potential's cell as it was.", "In our tests the cohesive energies of 22 transition metals missed by 0.4 eV per atom on average, and a compound carries its elements' errors in proportion.", "A label such as Se1 counts that element's sites, in the structure's order.", "The formation energy is relative to bcc V, trigonal Se and solid Br₂.", "Our list of phases has no other structure of this formula, so none was compared."], "caution": "Some of these results are doubtful; see the notes after them.", "structure": {"cell": {"a": 8.211, "b": 12.36, "c": 6.084, "beta": 111.55}, "sites": [["V", "4e", 0, 0.0013, 0.25], ["Se", "8f", 0.0511, 0.1604, 0.5278], ["Se", "8f", 0.2327, 0.0788, 0.1143], ["Br", "4e", 0, 0.4114, 0.25]], "relaxed_in": "r²SCAN+rVV10", "before_relaxation": {"source": "a calculated one from the Alexandria database", "space_group": "C2/c", "cell": {"a": 8.379, "b": 13.463, "c": 6.096, "beta": 111.32}, "sites": [["V", "4e", 0, 0.0004, 0.25], ["Se", "8f", 0.0436, 0.1501, 0.5225], ["Se", "8f", 0.2336, 0.0687, 0.1163], ["Br", "4e", 0, 0.4164, 0.25]]}}, "values": {"formation_energy_eV_per_atom": -0.477, "energy_above_hull_meV_per_atom": 70, "cohesive_energy_eV_per_atom": 3.35, "band_gap_eV": 0.34, "gap_is_direct": false, "least_direct_gap_eV": 0.36, "density_g_per_cm3": 5.17, "volume_Å3_per_atom": 23.93, "magnetic_order": "none", "dimensions_of_bonding": 2, "is_polar": false, "nearest_neighbours_Å": {"Se–Se": 2.39, "V–Se": 2.53, "Se–Br": 2.91}, "neighbours": {"V": "8 Se (6 at 2.53 and 2 at 2.54 Å) and 2 V at 3.04 Å", "Se1": "1 Se at 2.39 Å and 2 V at 2.53 Å", "Se2": "1 Se at 2.39 Å, 2 V at 2.53 and 2.54 Å and 1 Br at 2.91 Å", "Br": "2 Se at 2.91 Å (89° apart)"}, "lowest_mixture_of_other_formulas": [{"formula": "V2Se9", "space_group": "C2/c", "share_of_atoms": 0.611, "formation_energy_eV_per_atom": -0.471, "structure_is_from": "the Materials Project"}, {"formula": "VBr3", "space_group": "R-3", "share_of_atoms": 0.222, "formation_energy_eV_per_atom": -1.164, "structure_is_by_analogy": true}, {"formula": "Se", "share_of_atoms": 0.167}], "energy_above_that_mixture_meV_per_atom": 70}, "notes_on_the_results": {"notes": ["DFT reaches this structure both by itself and after a learned potential has taken the relaxation's first steps. No distortion of lower symmetry was looked for, except any that an order of spins or orbitals brings, so the crystal may be unstable against one.", "With a gap as narrow as this crystal's, r²SCAN+rVV10 can put the wrong valley lowest, as it does in Ge.", "Through its 8 Se, V shares faces with 2 V. That count leaves out Br.", "The strongest bonds, judged by their lengths, form layers, and the shortest contact between those is Se–Br at 3.48 Å.", "No lower state came from starting with parallel or opposed spins.", "The band gap is indirect, from the zone-boundary point k = (0, 1, 0) to a point near k = (0.05, 0, −0.17). The least direct gap lies at the zone-boundary point k = (0, 1, 0). Here k is in the reciprocal axes of the conventional cell.", "In r²SCAN+rVV10, a gap as narrow as this crystal's is often half the real one, or less."]}, "run_times": {"relaxation_and_ground_state": ["The learned potential PET-OMat, first guess at the structure, which DFT may not use (12 atoms): 10 s on 4 vCPUs (AMD EPYC).", "r²SCAN+rVV10 single point, 10 runs (12 atoms): from 13 s (48 k-points, light settings) to 55 s (45 k-points, spin-polarised, light settings) on 4 vCPUs, summing to 4.4 min.", "r²SCAN+rVV10 single point, 7 runs: from 15 s to 20 s (both of those: 24 atoms, 24 k-points, spin-polarised, light settings) on 16 vCPUs (Intel Xeon), summing to 2.0 min.", "r²SCAN+rVV10 relaxation, 5 runs (12 atoms): from 12 s (36 k-points, 6 steps) to 49 s (120 k-points, 12 steps) on 16 vCPUs (Intel Xeon), summing to 2.0 min.", "r²SCAN+rVV10 single point with band energies, 2 runs (12 atoms, 80 k-points): 12 s (bands at 35 k-points) and 24 s (bands at 174 k-points) on 16 vCPUs (Intel Xeon).", "r²SCAN+rVV10 single point with band energies (12 atoms, 80 k-points, bands at 10 k-points): 38 s on 4 vCPUs (Intel Xeon).", "Together these used 95 vCPU-minutes."]}}